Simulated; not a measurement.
{"formula": "LaI", "space_group": "P6_3/mmc", "property": "shifts of the vibrations at Γ with pressure", "method": {"name": "harmonic modes at Γ, from force constants by displacements in r²SCAN+rVV10, in cells with 2% less and more volume, with the shape and atoms relaxed", "program": "The DFT code, with our own scripts for the modes and their slopes", "known_error": "In our only test on a metal, Sb, the slope was nearly twice the measured one, while in 14 insulators without moments, half of 62 measured slopes, all under 10 cm⁻¹ per GPa, were met within 0.4."}, "notes": ["A Grüneisen parameter is −d ln ν/d ln V, and a slope is that times the frequency over the bulk modulus, both at zero pressure and 0 K.", "In our tests, two codes' Grüneisen parameters differed by up to 0.15 for lines above 170 cm⁻¹, and mostly by up to 0.4 for those from 90 to 150, and none under 90 was compared. For a line near 90 cm⁻¹ that pressure softens fast, they were −5.9 and −4.4.", "In our tests on 20 non-magnetic metals in r²SCAN, 1.5 times the k-points along each axis changed the highest line's Grüneisen parameter by 3% or less in 18, and by 10 and 14% in the other two.", "The k-points can move a metal's low modes far: in our tests a denser mesh raised one by half in one metal, and made a large imaginary one real in another.", "The values leave out spin–orbit coupling."], "caution": "Some of these results are doubtful; see the notes after them.", "values": {"highest_mode_slope_cm-1_per_GPa": 6.3, "highest_mode_gruneisen_parameter": 2.1, "least_gruneisen_parameter_of_modes_from_50_cm-1": 1.8, "modes": [{"frequency_cm-1": 79, "symmetry": "E2u", "allowed_in": "neither Raman nor infrared", "gruneisen_parameter": 1.9, "slope_cm-1_per_GPa": 3.2, "kinetic_energy_and_motion": "La 100%"}, {"frequency_cm-1": 79, "symmetry": "E2g", "allowed_in": "Raman", "gruneisen_parameter": 1.8, "slope_cm-1_per_GPa": 3.1, "kinetic_energy_and_motion": "I 100%"}, {"frequency_cm-1": 106, "symmetry": "E1u", "allowed_in": "infrared", "gruneisen_parameter": 1.8, "slope_cm-1_per_GPa": 4.1, "kinetic_energy_and_motion": "I 52%, La 48%"}, {"frequency_cm-1": 106, "symmetry": "B2u", "allowed_in": "neither Raman nor infrared", "gruneisen_parameter": 1.9, "slope_cm-1_per_GPa": 4.2, "kinetic_energy_and_motion": "La 100%"}, {"frequency_cm-1": 107, "symmetry": "B1g", "allowed_in": "neither Raman nor infrared", "gruneisen_parameter": 2.3, "slope_cm-1_per_GPa": 5.2, "kinetic_energy_and_motion": "I 100%; stretches La–I"}, {"frequency_cm-1": 139, "symmetry": "A2u", "allowed_in": "infrared", "gruneisen_parameter": 2.1, "slope_cm-1_per_GPa": 6.3, "kinetic_energy_and_motion": "I 52%, La 48%; stretches La–I"}], "bulk_modulus_GPa": 47, "percent_change_of_axes_for_1_percent_of_volume": {"a": 0.36, "c": 0.29}}, "structure": {"cell": {"a": 3.945, "c": 9.733}, "sites": [["La", "2a", 0, 0, 0], ["I", "2c", "1/3", "2/3", 0.25]], "relaxed_in": "r²SCAN+rVV10", "starting_structure": "a measured one from the Crystallography Open Database"}, "ground_state": {"method": "r²SCAN+rVV10", "program": "dft", "energy_above_hull_meV_per_atom": 0, "magnetic_order": "none"}, "notes_on_the_results": {"notes": ["If it's really a metal, free electrons largely hide the infrared lines.", "A separate calculation of its harmonic spectrum, by frozen waves, found no imaginary mode at its own wavevectors."]}, "run_times": {"this_property": ["r²SCAN+rVV10 relaxation in a fixed cell, 5 runs (4 atoms, 2,023 k-points, 1 step): 4 to 15 s each on 16 vCPUs, summing to 46 s.", "r²SCAN+rVV10 finite-difference Γ-point phonons with their ground state, 3 runs (4 atoms, 2,023 k-points): 97 s to 2.7 min each on 16 vCPUs (Intel Xeon), summing to 6.0 min.", "Together these used 1.8 vCPU-hours."]}}